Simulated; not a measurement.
{"material": "amorphous SiO₂/largely crystalline HfO₂ with an oxide layer of 75% C and 25% Ag", "family": "dipole layers between amorphous silica and largely crystalline hafnia", "design": {"dopant": "C", "codopant": "Ag", "share": 25}, "added_cations_1e14_per_cm2": {"Ag": 1.81, "C": 5.44}, "method": "Learned potentials made this structure. NEP89 quenched the two films, and PET-MAD relaxed them, and then, with every mass set to 25 u, melted the middle of the stack at 5000 K, held it at 3200 K for 4.5 ps, cooled it to 1400 K in 9 ps and then to 100 K, and relaxed it. r²SCAN at 500 eV (PAW, Γ point, dipole correction) then relaxed it for up to 12 steps, towards 0.12 eV/Å. Atoms tagged 0 stayed where the potentials put them, and those tagged 2 moved as one body. The undoped stacks' and crystalline oxides' values were calculated beforehand in the DFT code, with the same PAW files. A threshold shift is the vacuum step of a blank, which is the same stack with a layer of HfO₂, less this stack's. In trials with C alone, no chain of bonds joined the silica to the hafnia in 12 of 16 cells. The shift of such a cell is that of two separate faces with the oxide between them, and not of a bonded gate stack. About half of the carbon was free CO₂.", "check_against_measurements": "This method missed its check: for six elements, differences between mean shifts were 0.32 V off, where 0.25 was allowed and predicting no change gives 0.44. That supports a large change's direction, and not its size. The other quantities are unchecked. No measured shift was compared for Ag. No measured shift was compared for C.", "limits": "There is no silicon channel, gate metal or fixed charge, and the layer was put at the interface by hand. The potentials have no explicit long-range electrostatics. PET-MAD's energies favour large dipoles more than r²SCAN's do, so it probably exaggerates differences between layers. The slab's free faces can set its gap. The melt's height is fixed by an assumed volume for each oxide, which the added thickness mostly repeats.", "note": "This is one small glass. Its step scatters from glass to glass by 0.6 to 1.2 V, depending on the layer, so only the mean of many is a prediction. A state's shares are as the DFT code divides it among the atoms, and another division would give other shares.", "zero_of_the_shifts": "The blank only adds HfO₂ to HfO₂, which should shift nothing, yet its vacuum step lies 0.26 ± 0.05 V from that of the stack with no layer, for an unknown cause. So the zero of these shifts is unsure by about that much, and those from the blank were mostly more negative than the measured ones.", "threshold_shift_of_all_cells_V": {"mean": -0.97, "standard_error": 0.121, "cells": 117, "mean_from_the_stack_with_no_layer": -0.696}, "r2SCAN": {"vacuum_step_hafnia_less_silica_eV": 1.579, "slab_gap_eV": 2.118, "highest_filled_state_shares": {"O": 0.69, "Si": 0.0, "Hf": 0.03, "C": 0.0, "Ag": 0.27}, "lowest_empty_state_shares": {"O": 0.64, "Si": 0.21, "Hf": 0.03, "C": 0.03, "Ag": 0.09}, "threshold_shift_V": -2.724, "largest_force_left_eV_per_angstrom": 1.187, "dopants": {"Ag": {"effective_coordination_number": 3.51, "oxygen_bond_angstrom": 2.332, "share_of_its_oxygens_on_Si": 0.0, "share_of_its_oxygens_on_Hf": 0.86}, "C": {"effective_coordination_number": 2.11, "oxygen_bond_angstrom": 1.181, "share_of_its_oxygens_on_Si": 0.15, "share_of_its_oxygens_on_Hf": 0.08}}, "Si_O_Si_bridges": 47, "oxygens_on_one_Si": 2, "O_O_bonds": 0}, "structure_from_the_learned_potentials": {"cell_angstrom": [10.5, 10.5, 30.0], "elements": "O O O O O O O O O Si O O Si Si O Si Si Si O O O O O O O Si O O O O O Si O O O O O O O O O O Si Si Si O Si O O O Si O O O Si Si O O Si Si Si O Si O Si Si O O Si O Si Si O Hf O O Hf Hf Hf O O Hf Hf O O O O Hf O O O O Hf Hf Hf Hf Hf O O O O Hf Hf O O O Hf O Hf O O O Hf Hf O O Hf O O Hf O Hf O O O Hf Hf O O O O O O Hf O O O O O O O O O O O C O O O O O C C O Ag Ag O C C C O O O O O", "tags": "011011101101010001010010001001110010000111001101111111010001000001001111211122121221111211221111112221122222122211212222221212211111221222121111111111111111111111111", "positions_angstrom": [[2.528, 2.356, 7.833], [2.879, 8.155, 10.961], [9.648, 0.913, 10.55], [9.384, 2.866, 5.56], [2.815, 2.627, 12.325], [0.729, 4.485, 11.737], [9.393, 10.376, 12.947], [5.701, 1.542, 8.218], [4.214, 1.892, 10.285], [1.621, 7.958, 9.968], [9.777, 0.232, 5.83], [0.634, 6.867, 10.675], [1.121, 2.605, 8.607], [9.563, 1.301, 12.161], [4.651, 5.591, 5.29], [5.046, 5.304, 8.445], [5.757, 1.38, 6.606], [9.861, 9.945, 9.822], [10.267, 6.33, 7.646], [8.237, 2.189, 12.542], [6.161, 8.542, 7.948], [0.676, 4.146, 8.45], [6.078, 6.386, 12.407], [8.3, 8.687, 6.278], [2.06, 7.514, 8.431], [2.782, 2.344, 6.214], [3.727, 10.487, 12.02], [6.246, 7.569, 5.505], [6.214, 5.723, 7.413], [8.931, 6.061, 12.098], [0.886, 9.411, 9.959], [10.208, 5.625, 11.154], [2.756, 3.814, 5.527], [6.211, 10.37, 6.131], [6.819, 2.155, 10.436], [10.495, 1.789, 7.766], [9.468, 9.701, 8.284], [2.093, 6.323, 6.121], [4.251, 1.66, 5.992], [5.27, 9.004, 10.361], [1.339, 2.368, 10.186], [8.881, 9.04, 10.746], [6.706, 8.83, 6.451], [8.045, 3.649, 6.147], [4.133, 8.996, 11.503], [5.398, 1.965, 12.636], [3.29, 5.213, 6.109], [7.738, 8.165, 12.811], [0.366, 2.078, 12.632], [4.836, 6.639, 9.334], [3.998, 1.607, 11.857], [5.473, 4.032, 9.32], [6.962, 10.498, 12.005], [3.48, 3.248, 16.77], [1.117, 7.121, 7.16], [6.832, 1.618, 11.947], [1.428, 1.684, 5.566], [7.371, 4.934, 5.318], [9.78, 4.975, 8.412], [1.346, 2.962, 11.694], [6.162, 5.963, 5.808], [6.855, 2.518, 6.17], [9.676, 9.382, 6.714], [8.59, 4.231, 7.587], [10.389, 1.69, 6.134], [5.917, 7.853, 9.404], [3.717, 4.89, 7.639], [0.492, 8.458, 6.468], [8.249, 9.529, 12.163], [9.306, 5.104, 9.92], [5.526, 2.436, 9.515], [7.562, 6.898, 11.791], [3.572, 9.107, 24.71], [3.732, 4.45, 19.23], [8.81, 3.072, 18.966], [1.565, 3.77, 15.576], [1.823, 2.706, 24.279], [1.823, 7.955, 24.277], [10.463, 4.351, 19.283], [7.074, 6.666, 24.646], [3.601, 2.872, 20.794], [3.572, 5.291, 23.179], [5.323, 7.954, 24.278], [6.969, 0.215, 21.06], [7.095, 2.708, 20.84], [5.341, 0.427, 18.918], [7.075, 5.452, 21.092], [0.076, 0.041, 23.178], [0.085, 0.338, 21.015], [10.206, 1.306, 16.628], [0.07, 3.856, 24.703], [5.322, 9.421, 22.89], [1.837, 1.866, 20.584], [5.241, 1.741, 20.562], [5.417, 6.781, 20.537], [0.215, 9.668, 19.236], [7.091, 4.2, 19.439], [4.943, 8.514, 19.67], [0.074, 6.667, 24.646], [3.574, 1.416, 24.652], [1.823, 4.17, 22.888], [6.867, 9.675, 19.457], [3.491, 9.799, 19.059], [8.825, 9.425, 22.886], [1.825, 1.444, 22.698], [8.826, 6.696, 22.691], [8.823, 2.704, 24.272], [0.074, 9.108, 24.703], [8.884, 1.639, 20.537], [7.07, 3.855, 24.699], [5.32, 1.442, 22.692], [7.074, 1.415, 24.642], [8.888, 6.748, 20.635], [1.86, 7.337, 17.809], [5.323, 6.693, 22.694], [1.837, 3.544, 19.139], [5.321, 2.705, 24.273], [8.822, 4.173, 22.884], [8.828, 1.445, 22.69], [0.072, 5.29, 23.177], [1.825, 6.692, 22.694], [7.073, 0.039, 23.177], [0.035, 2.789, 20.766], [3.573, 3.858, 24.705], [1.74, 6.848, 15.412], [7.072, 5.29, 23.177], [3.573, 0.04, 23.183], [10.392, 5.4, 20.973], [3.587, 0.315, 20.975], [9.986, 8.261, 20.331], [3.808, 5.57, 20.904], [1.815, 0.584, 18.992], [1.826, 9.419, 22.886], [8.824, 7.957, 24.274], [5.365, 3.16, 18.998], [3.573, 6.665, 24.649], [0.073, 1.416, 24.649], [5.32, 4.172, 22.883], [7.241, 7.925, 20.296], [7.073, 9.106, 24.702], [8.706, 0.074, 19.069], [0.548, 5.834, 18.059], [8.23, 0.25, 16.029], [1.992, 8.452, 19.479], [2.575, 0.914, 15.243], [9.216, 0.78, 16.336], [7.191, 7.19, 10.232], [8.561, 5.615, 18.936], [5.832, 3.782, 14.853], [3.266, 8.906, 17.265], [5.617, 6.988, 14.49], [2.113, 10.461, 14.774], [2.515, 3.496, 16.176], [7.889, 3.414, 15.858], [4.603, 8.064, 15.985], [9.17, 7.257, 17.633], [2.814, 5.802, 13.647], [6.859, 3.598, 15.351], [2.282, 6.317, 14.53], [5.47, 7.179, 13.292], [4.695, 8.155, 12.848], [3.21, 5.927, 18.001], [0.223, 8.717, 17.455], [5.657, 5.63, 18.954], [1.663, 9.517, 14.274]]}, "structure_after_r2SCAN": {"cell_angstrom": [10.5, 10.5, 30.0], "elements": "O O O O O O O O O Si O O Si Si O Si Si Si O O O O O O O Si O O O O O Si O O O O O O O O O O Si Si Si O Si O O O Si O O O Si Si O O Si Si Si O Si O Si Si O O Si O Si Si O Hf O O Hf Hf Hf O O Hf Hf O O O O Hf O O O O Hf Hf Hf Hf Hf O O O O Hf Hf O O O Hf O Hf O O O Hf Hf O O Hf O O Hf O Hf O O O Hf Hf O O O O O O Hf O O O O O O O O O O O C O O O O O C C O Ag Ag O C C C O O O O O", "tags": "011011101101010001010010001001110010000111001101111111010001000001001111211122121221111211221111112221122222122211212222221212211111221222121111111111111111111111111", "positions_angstrom": [[2.528, 2.356, 7.833], [2.88, 8.141, 10.948], [9.64, 0.89, 10.552], [9.384, 2.866, 5.56], [2.809, 2.653, 12.292], [0.662, 4.434, 11.684], [9.37, 10.346, 12.941], [5.701, 1.542, 8.218], [4.221, 1.918, 10.284], [1.615, 7.936, 9.984], [9.777, 0.232, 5.83], [0.617, 6.831, 10.653], [1.121, 2.605, 8.607], [9.556, 1.273, 12.176], [4.651, 5.591, 5.29], [5.046, 5.304, 8.445], [5.757, 1.38, 6.606], [9.846, 9.924, 9.837], [10.267, 6.33, 7.646], [8.236, 2.173, 12.535], [6.161, 8.542, 7.948], [0.676, 4.146, 8.45], [6.057, 6.358, 12.508], [8.3, 8.687, 6.278], [2.06, 7.514, 8.431], [2.782, 2.344, 6.214], [3.727, 10.503, 11.971], [6.246, 7.569, 5.505], [6.214, 5.723, 7.413], [8.894, 6.039, 12.099], [0.864, 9.377, 9.964], [10.165, 5.61, 11.151], [2.756, 3.814, 5.527], [6.211, 10.37, 6.131], [6.824, 2.156, 10.438], [10.495, 1.789, 7.766], [9.468, 9.701, 8.284], [2.093, 6.323, 6.121], [4.251, 1.66, 5.992], [5.23, 9.02, 10.332], [1.334, 2.341, 10.171], [8.85, 9.023, 10.736], [6.706, 8.83, 6.451], [8.045, 3.649, 6.147], [4.121, 8.994, 11.514], [5.394, 1.981, 12.63], [3.29, 5.213, 6.109], [7.718, 8.158, 12.828], [0.377, 2.026, 12.611], [4.821, 6.643, 9.313], [3.99, 1.619, 11.858], [5.488, 4.032, 9.3], [6.951, 10.492, 11.977], [2.249, 2.977, 16.332], [1.117, 7.121, 7.16], [6.829, 1.612, 11.953], [1.428, 1.684, 5.566], [7.371, 4.934, 5.318], [9.78, 4.975, 8.412], [1.327, 2.939, 11.686], [6.162, 5.963, 5.808], [6.855, 2.518, 6.17], [9.676, 9.382, 6.714], [8.59, 4.231, 7.587], [10.389, 1.69, 6.134], [5.9, 7.862, 9.421], [3.717, 4.89, 7.639], [0.492, 8.458, 6.468], [8.223, 9.508, 12.164], [9.269, 5.111, 9.899], [5.535, 2.438, 9.523], [7.505, 6.872, 11.855], [2.482, 9.412, 24.079], [2.595, 4.754, 18.642], [7.75, 3.381, 18.344], [0.495, 3.852, 15.088], [0.732, 3.012, 23.648], [0.733, 8.261, 23.646], [9.375, 4.662, 18.692], [5.984, 6.971, 24.015], [2.498, 3.183, 20.183], [2.482, 5.597, 22.548], [4.233, 8.26, 23.647], [5.897, 0.552, 20.424], [6.002, 3.034, 20.157], [4.284, 0.746, 18.288], [5.965, 5.749, 20.429], [-1.014, 0.347, 22.548], [-0.99, 0.622, 20.346], [8.957, 1.412, 15.776], [-1.02, 4.162, 24.072], [4.231, 9.727, 22.259], [0.752, 2.142, 19.961], [4.145, 2.059, 19.94], [4.356, 7.111, 19.947], [-0.868, 9.996, 18.566], [6.002, 4.511, 18.743], [3.889, 8.821, 19.014], [-1.017, 6.973, 24.015], [2.484, 1.722, 24.021], [0.733, 4.476, 22.257], [5.794, 9.98, 18.853], [2.43, 10.104, 18.37], [7.735, 9.731, 22.255], [0.735, 1.749, 22.067], [7.736, 7.002, 22.06], [7.732, 3.01, 23.641], [-1.016, 9.414, 24.072], [7.798, 1.956, 19.914], [5.98, 4.16, 24.068], [4.229, 1.748, 22.061], [5.984, 1.721, 24.012], [7.773, 7.053, 20.011], [0.776, 7.648, 17.224], [4.232, 6.999, 22.063], [0.738, 3.834, 18.517], [4.231, 3.01, 23.642], [7.732, 4.479, 22.253], [7.738, 1.751, 22.059], [-1.018, 5.596, 22.546], [0.735, 6.998, 22.063], [5.983, 0.344, 22.546], [-1.042, 3.088, 20.162], [2.483, 4.163, 24.074], [0.449, 7.048, 14.871], [5.982, 5.596, 22.546], [2.483, 0.345, 22.552], [9.286, 5.721, 20.356], [2.502, 0.62, 20.313], [8.835, 8.532, 19.516], [2.712, 5.918, 20.246], [0.754, 0.895, 18.31], [0.736, 9.725, 22.255], [7.734, 8.263, 23.643], [4.226, 3.513, 18.373], [2.482, 6.971, 24.018], [-1.017, 1.721, 24.018], [4.23, 4.477, 22.252], [6.138, 8.282, 19.81], [5.983, 9.412, 24.072], [7.626, 0.396, 18.413], [-0.525, 6.151, 17.496], [7.047, 0.124, 15.502], [0.921, 8.785, 18.858], [2.506, 0.701, 14.697], [8.008, 0.759, 15.672], [7.134, 7.182, 10.285], [7.472, 5.943, 18.304], [4.202, 4.35, 14.806], [2.294, 9.045, 16.645], [5.424, 6.984, 14.557], [2.158, 10.165, 14.315], [1.36, 3.412, 15.729], [6.053, 4.207, 16.213], [4.006, 7.37, 16.441], [8.042, 7.527, 16.858], [2.113, 6.176, 13.475], [5.114, 4.28, 15.518], [1.3, 6.6, 14.194], [5.395, 7.175, 13.376], [4.709, 8.176, 12.832], [2.123, 6.104, 17.204], [-0.802, 9.004, 16.78], [4.581, 6.023, 18.274], [1.822, 9.191, 13.77]]}, "run_times": ["melt and quench of 2 cells with the learned potential PET-MAD, 64 runs (165 atoms): 2,186 to 5,695 s each on 4 vCPUs (AMD EPYC, Intel Xeon).", "r²SCAN relaxation, 126 runs (165 atoms): 220 to 1,682 s each on 16 vCPUs (AMD EPYC, Intel Xeon).", "HSE06 single point, 4 runs (165 atoms): 579 to 944 s each on 16 vCPUs (AMD EPYC, Intel Xeon)."]}